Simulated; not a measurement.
{"formula": "Ag4MnCl6F", "space_group": "F-43m", "property": "orbital make-up of the electronic states", "method": {"name": "r²SCAN+U+rVV10 (U = 1.7 eV on Mn), with Löwdin's projections of the states", "program": "our DFT code", "known_error": "In our tests on eleven compounds of Cr to Ni, VASP's U, which acts on other orbitals than our DFT code's, gave the d states 1 to 9 points more of the valence edge, in one made the lowest empty state another band's, and moved the d states' centre up by up to 0.4 eV and the anion's p down by up to 0.6 in the five where those were compared, while another choice of orbitals often changes a share by 10 to 60% of itself."}, "notes": ["Our DFT code projects the states on free atoms' orbitals, made orthogonal by Löwdin's method, and our own script averages over energy, so counts and shares are approximate.", "A shell's centre is the mean energy of the middle 80% of its filled states, over all its element's atoms, and its marks are the means around their 10% and 90% points. Its count includes its share of the bonds, so a formally empty shell has one too.", "What a shell has below the lowest energy that is counted, as in the 2s bands of N, O and F, is left out, so its count can be short.", "Energies are from the Fermi level, and states are counted down to −12 eV. A shell may have gaps between its marks, so its centre is a mean and needn't be a level. Weight in a distant band can pull a mark far out, and the centre too.", "The U lowers the filled states of the shell that it acts on and raises the empty ones, so these figures depend on its size.", "Densities of states are of both spins, and are converged to about 5%, except beside narrow peaks and in dips. Those at the Fermi level are averaged over about 0.1 eV, so beside a steep edge they take in its tail.", "The rest of the states lies in shells that aren't named, such as most elements' outer s, or in no orbital, as between the atoms. Most metals' empty p shells aren't projected on, so their neighbours' counts and shares take in part of that weight.", "The remaining notes are on the crystal's structure and ground state.", "r²SCAN+U+rVV10 can choose the wrong magnetic order, or give one to a crystal that really has none."], "caution": "The crystal's structure or ground state is in some doubt; see the notes after the results.", "values": {"filled_shells": {"Ag 4d": {"electrons_per_atom": 9.8, "centre_eV": -2.02, "lower_mark_eV": -4.0, "upper_mark_eV": -0.7}, "Mn 3d": {"electrons_per_atom": 5.1, "centre_eV": -3.75, "lower_mark_eV": -5.0, "upper_mark_eV": -1.6}, "Cl 3p": {"electrons_per_atom": 5.6, "centre_eV": -2.91, "lower_mark_eV": -4.7, "upper_mark_eV": -0.7}, "F 2p": {"electrons_per_atom": 5.8, "centre_eV": -3.82, "lower_mark_eV": -4.7, "upper_mark_eV": -0.8}}, "states_at_the_fermi_level_per_eV_per_atom": 0.38, "mean_states_per_eV_per_atom_in_ranges_from_the_fermi_level": {"−1.5 to 0 eV": 1.26, "−0.3 to 0 eV": 0.26, "0 to 0.3 eV": 0.27, "0 to 1.5 eV": 0.055}, "shares_at_the_fermi_level_percent": {"Cl 3p": 52, "Ag 4d": 31, "Mn 3d": 15, "F 2p": 1, "the rest": 1}, "states_at_the_fermi_level_per_eV_per_atom_of_its_element": {"Ag 4d": 0.35, "Mn 3d": 0.66, "Cl 3p": 0.39, "F 2p": 0.049}}, "structure": {"cell": {"a": 10.841}, "sites": [["Ag", "16e", 0.3725, 0.3725, 0.3725], ["Mn", "4a", 0, 0, 0], ["Cl", "24f", 0.2267, 0, 0], ["F", "4c", 0.25, 0.25, 0.25]], "relaxed_in": "r²SCAN+U+rVV10 (U = 1.7 eV on Mn)", "starting_structure": "a calculated one, made by putting other elements into a structure from the Materials Project or the Crystallography Open Database and relaxing it with the learned potential PET-OMat"}, "ground_state": {"method": "r²SCAN+U+rVV10", "program": "our DFT code", "energy_above_hull_meV_per_atom": 193, "magnetic_order": "ferromagnetic"}, "notes_on_the_results": {"notes": ["Within 1.5 eV of the Fermi level the density of states, per eV and atom and averaged over about 0.1 eV, is highest (1.97) at −0.70 eV. It stays above half of that from −1.33 to −0.38 eV. Within 1.5 eV of the Fermi level it is lowest (0.000) at +1.30 eV.", "The remaining notes are on the crystal's structure and ground state.", "The Mn ions lie on a symmetry axis and, by a rough count from the net moment, may have their d level partly filled. Uniform strains that split it led to no clearly lower state, but no run started from a Jahn–Teller distortion that alternates from ion to ion. So r²SCAN+U+rVV10 could have missed a gap that needs such a distortion, or an order of the orbitals or charges.", "The electrons with a U may settle in several states, and this is the lowest that a search found in this cell.", "The ground state's Fermi level lies about 0.2 eV below a gap of about 2.2 eV, with 1 hole between them for every 12 atoms.", "The crystal comes out as a metal with its U, which suits insulators: a U favours moments, and an order of charges or orbitals that would open a gap can be missed."]}, "run_times": {"this_property": ["Our DFT code, r²SCAN+U+rVV10 single point with density of states (12 atoms, 6×6×6 k-mesh, 11×11×11 k-mesh for the density of states, spin-polarised): 87 s on 16 vCPUs (Intel Xeon)."]}}